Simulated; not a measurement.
{"formula": "ZrPd2Au", "space_group": "Pmmn", "property": "Mössbauer parameters", "of": {"nucleus": "197Au"}, "method": {"name": "r²SCAN", "program": "dft", "known_error": "Those of linear gold(I) were 11 to 38% too small, and those of square-planar gold(III) up to 1.9 mm/s off, most of all where the measured one is near zero."}, "notes": ["Spin–orbit coupling is left out, which can move the gradients at and beside Au. In our tests it moved some heavy elements' by next to nothing, and Bi's in Bi₂Se₃ by over half.", "The line was fitted to shifts from −1.47 to +2.45 mm/s, so one outside that range may be further off."], "values": {"sites": {"Au": {"isomer_shift_mm_per_s": null, "quadrupole_splitting_mm_per_s": 2.77, "Vzz_1e21_V_per_m2": 25.6, "asymmetry": 0.34, "Vzz_axis": "along b (towards a neighbouring Zr)"}}}, "structure": {"origin_choice": 2, "cell": {"a": 4.738, "b": 5.711, "c": 4.959}, "sites": [["Zr", "2a", 0.25, 0.25, 0.164], ["Pd", "4e", 0.25, 0.5003, 0.6681], ["Au", "2b", 0.25, 0.75, 0.175]], "relaxed_in": "r²SCAN", "starting_structure": "a calculated one from the Alexandria database"}, "ground_state": {"method": "r²SCAN", "program": "dft", "energy_above_hull_meV_per_atom": 14, "magnetic_order": "none"}, "notes_on_the_results": {"notes": ["The parameters are for atoms at rest. Velocities are for the γ ray of 77.3 keV. The splitting has the sign of eQVzz, for the ground level's tabulated quadrupole moment Q of +547 mb (Stone, IAEA, INDC(NDS)-0833, 2021).", "At Au the isomer shift comes out as +4.09 mm/s.", "By Löwdin's projections in the DFT code, Au's d orbitals hold 9.59 electrons, and dxy + dx²−y² − (dxz + dyz)/2 − dz² is +0.04, with z along the axis of Vzz. These counts move charge from anions to cations, so they compare only between sites with like neighbours, and to about 0.03 electron. A positive imbalance makes Vzz more positive, but uneven p orbitals, which aren't counted, often outweigh it.", "The isomer shift is against a source in Pt, from the density at the nucleus by a straight line that is fitted to the measured shifts of 12 sites. It misses those by nearly a fifth of their range, so the shift isn't given as a value."]}, "run_times": {"this_property": ["r²SCAN single point with electric field gradients (8 atoms, 2,880 k-points): 2.0 min on 4 vCPUs (Intel Xeon).", "r²SCAN single point with electric field gradients on a coarser k-mesh as a check (8 atoms, 1,386 k-points): 79 s on 4 vCPUs (Intel Xeon).", "r²SCAN single point (8 atoms, 672 k-points): 33 s on 4 vCPUs (AMD EPYC).", "Together these used 16 vCPU-minutes."]}}